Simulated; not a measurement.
{"formula": "Ge4Se9", "space_group": "Pca2_1", "property": "point defect", "of": {"defect": "Sb on Se's site", "site": ["Se", "4a", 0.1466, 0.341, 0.4809]}, "method": {"name": "DD-RSH-CAM supercell at one k-point, with the atoms relaxed from where r²SCAN+rVV10 left them after a search in PBEsol, and corrected for its size, with r²SCAN+rVV10's changes of energy in a larger supercell of 208 atoms", "program": "VASP 6.6.1, with our DFT code for the band gap and the permittivities, and pydefect 0.10.1 for the correction", "known_error": "Four deep acceptors' levels were 0.4 to 1.2 eV deeper than measured; those tests had no larger supercell and no relaxation in the hybrid."}, "notes": ["Only the nearest neighbours are listed, so longer bonds may be left out. An element's sites are numbered in the order in which the structure lists them.", "The remaining notes are on the crystal's structure and ground state.", "The gap in r²SCAN+rVV10 is typically 20 to 30% too narrow, by our tests."], "caution": "Some of these results are doubtful; see the notes after them.", "values": {"host_band_gap_eV": 3.02, "stable_charges": [1, 0, -1], "transition_levels": [{"charges": "+1/0", "above_valence_band_eV": 1.13, "below_conduction_band_eV": 1.89}, {"charges": "0/-1", "above_valence_band_eV": 2.01, "below_conduction_band_eV": 1.01}], "capture_of_a_carrier": {"charge_before": -1, "captures": "hole", "zero_phonon_line_eV": 2.01, "relaxation_energy_eV": 0.32, "mean_phonon_energy_meV": 28, "huang_rhys_factor": null, "classical_barrier_to_nonradiative_capture_eV": 2.24, "emission_peak_if_radiative_eV": 1.69, "emission_width_at_300_K_eV": 0.32}}, "structure": {"cell": {"a": 17.842, "b": 7.03, "c": 12.094}, "sites": [["Ge", "4a", 0.0418, 0.1752, 0], ["Ge", "4a", 0.145, 0.6793, 0.498], ["Ge", "4a", 0.1691, 0.8101, 0.9217], ["Ge", "4a", 0.2261, 0.308, 0.934], ["Se", "4a", 0.0082, 0.329, 0.8312], ["Se", "4a", 0.0436, 0.8386, 0.9793], ["Se", "4a", 0.0525, 0.7569, 0.6317], ["Se", "4a", 0.1093, 0.8286, 0.3295], ["Se", "4a", 0.149, 0.2954, 0.0922], ["Se", "4a", 0.1466, 0.341, 0.4809], ["Se", "4a", 0.1774, 0.5366, 0.8083], ["Se", "4a", 0.2157, 0.0538, 0.8058], ["Se", "4a", 0.2432, 0.7878, 0.0811]], "relaxed_in": "r²SCAN+rVV10", "starting_structure": "a measured one from the Crystallography Open Database"}, "ground_state": {"method": "r²SCAN+rVV10", "program": "our DFT code", "energy_above_hull_meV_per_atom": 6, "magnetic_order": "none"}, "notes_on_the_results": {"notes": ["Charges from +1 to −1 were calculated, in a supercell of 104 atoms whose images lie 14.0 Å apart. There, at one mean-value k-point, away from Γ, VASP relaxed 59 defect structures with PBEsol, and then, with r²SCAN+rVV10, the best at each charge that the defect held. A relaxation stops, often at its first step in the second functional, once it is predicted to gain under 4 meV more in the first or 8 meV in the second, and that gain is counted. One that runs out of steps may have up to 50 meV left. The size correction (after Kumagai and Oba) uses a static permittivity taken as 5.4 to 10.0 by axis. In our DFT code's perturbation theory with r²SCAN a polar vibration is too near zero in frequency to fix the permittivity, and that vibration is taken as real and very soft. Each of three sites of Se had its own search through the charges. The numbers here are for the site Se6, on which the defect costs least in r²SCAN+rVV10, to within 0.05 eV, at a charge of 0. Of the nine sites that Se has, only three were calculated.", "VASP then relaxed the perfect cell and three of the defect's structures in DD-RSH-CAM, on the same lattice but without dispersion forces. The perfect cell's atoms moved by up to 0.13 Å, which gained 1.16 eV, and the defect's structures were given the same moves beforehand. The valence-band top is the perfect cell's highest level, moved by r²SCAN's step from its k-point to the true top. The gap of 3.02 eV is DD-RSH-CAM's by our DFT code on r²SCAN's structure, plus the 0.23 eV by which relaxing widened it at the cell's k-point. DD-RSH-CAM's share of exact exchange falls from 100% at short range to 16% at long range, which is the inverse of the crystal's electronic permittivity, and is half way between at 0.4 Å.", "With r²SCAN+rVV10, VASP also relaxed the states that are stable or nearly so in a larger supercell, of 208 atoms whose images lie 18.5 Å apart, and corrected them likewise. That changed their energies by −0.02 eV at +1, +0.01 eV at 0 and 0.00 eV at −1. DD-RSH-CAM wasn't run in that cell, and its energies at those charges are given the same changes.", "As the Fermi level rises through the gap, the defect's charge goes from +1 to 0, then −1. (+1/0) lies 1.13 eV above the valence-band top and 1.89 eV below the conduction-band bottom. (0/−1) lies 2.01 eV above the valence-band top and 1.01 eV below the conduction-band bottom.", "Counting from the valence-band top, the study from r²SCAN+rVV10's energies, in HSE06's gap of 2.3 eV, has (+1/0) at 0.69 eV; (0/−1) at 1.61 eV. That puts (+1/0) 1.58 eV and (0/−1) 0.66 eV below HSE06's conduction-band bottom.", "At a charge of −1, it has 2 Ge at 2.50 to 2.53 Å, where Se had 2 Ge at 2.33 Å, and lies 0.5 Å off the site. At a charge of 0, with one unpaired electron and 80% of the atoms' spin on one Sb, it has 2 Ge at 2.58 Å, where Se had 2 Ge at 2.33 Å, and lies 0.4 Å off the site. At a charge of +1, it has 1 Se at 2.56 Å and 2 Ge at 2.62 Å, where Se had 2 Ge at 2.33 Å, and lies 1.4 Å off the site, and one Ge atom has moved 1.0 Å off its site.", "The defect's own relaxation in DD-RSH-CAM gained 0.05 eV at +1, 0.03 eV at 0 and 0.06 eV at −1.", "At a charge of −1 the defect can capture a hole from the valence-band top, which frees 2.01 eV. The atoms then move, by 9.7 amu^½ Å in mass-weighted distance, and give 0.32 eV to phonons, so the emission peaks at 1.69 eV. Of that relaxation, 0.06 eV is the correction for the cell's size, mostly for the ions' polarisation beyond it. The motion and its forces are only those within the cell. By the forces that set off that motion, the phonons' mean energy is 28 meV, and so the Huang–Rhys factor is 11. That makes the band 0.22 eV wide at half its height in the cold, and 0.32 eV at 300 K. The two states' parabolas cross 2.2 eV up, which is the classical barrier to capture without light. Any error in DD-RSH-CAM's gap passes into these energies. Stiff modes rule the phonons' mean energy, and far softer ones the atoms' motion, so that Huang–Rhys factor can't be trusted. This hybrid's light wasn't checked against measurement.", "The levels on the other sites are only for information, and are from r²SCAN+rVV10's energies in the first supercell, counted from HSE06's valence-band top. On Se7 it costs 0.05 eV more in mid-gap, and has (+1/0) at 0.91 eV; (0/−1) at 0.99 eV. On Se5 it costs 0.05 eV less in mid-gap, and has (+1/0) at 0.70 eV; (0/−1) at 1.60 eV."]}, "run_times": {"this_property": ["Our DFT code, r²SCAN DFPT permittivity and Born charges with their ground state (52 atoms, 12 k-points, further k-points of its own for the field's response): 10 s on one H100 GPU.", "Our DFT code, RPA@r²SCAN dielectric matrix at one q-point with its ground state (52 atoms, 2 k-points, 6,328 empty bands, 100 eV screening cutoff): 70 min on 16 vCPUs (AMD EPYC).", "Our DFT code, DD-RSH-CAM single point (52 atoms, 4 k-points): 9.0 min on 32 vCPUs (AMD EPYC).", "Our DFT code, r²SCAN single point (52 atoms, 8 k-points): 72 s on 4 vCPUs (AMD EPYC).", "Our DFT code, r²SCAN single point (52 atoms, 36 k-points): 72 s on 16 vCPUs (AMD EPYC).", "Our DFT code, r²SCAN single point with band energies, 3 runs (52 atoms): from 37 s (8 k-points, bands at 4 k-points) to 88 s (8 k-points, bands at 27 k-points) on 16 vCPUs (AMD EPYC), summing to 2.9 min.", "Our DFT code, HSE06 single point (52 atoms, 4 k-points): 8.1 min on 32 vCPUs (AMD EPYC).", "Our DFT code, r²SCAN DFPT Γ-point phonons, permittivity and Born charges with their ground state (52 atoms, 12 k-points, further k-points of its own for the field's response): 16 min on 16 vCPUs (AMD EPYC).", "pydefect, finite-size charge corrections, 62 runs: 2 to 4 s each on 4 vCPUs, summing to 2.7 min.", "Its runs, timed or not, include those on the perfect crystal, and the semilocal search for the defect's structures."]}}